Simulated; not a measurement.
{"formula": "CaAg2ZnF8", "space_group": "P-1", "property": "band gap and magnetic moments under pressure", "method": {"name": "r²SCAN, from cells of slightly less and more volume with the shape and atoms relaxed, at 0 K", "program": "dft", "known_error": "In our tests of r²SCAN on nine mostly stiff crystals without moments, the gap's dE/d ln V was on average 1.0 eV from the measured one and its dE/dP 7 meV per GPa, though a soft crystal's error per GPa can be many times that, and those tests say nothing of a magnet's slopes."}, "notes": ["The remaining notes are on the crystal's structure and ground state.", "r²SCAN can choose the wrong magnetic order, or give one to a crystal that really has none."], "caution": "The crystal's structure or ground state is in some doubt; see the notes after the results.", "structure": {"cell": {"a": 4.953, "b": 4.991, "c": 6.961, "alpha": 85.97, "beta": 86.69, "gamma": 87.41}, "sites": [["Ag", "2i", 0.4889, 0.4889, 0.2632], ["Ca", "1a", 0, 0, 0], ["Zn", "1b", 0, 0, 0.5], ["F", "2i", 0.1821, 0.8012, 0.732], ["F", "2i", 0.1847, 0.8038, 0.2732], ["F", "2i", 0.2843, 0.267, 0.4855], ["F", "2i", 0.3189, 0.2993, 0.9709]], "relaxed_in": "r²SCAN", "starting_structure": "a calculated one from the Alexandria database"}, "values": {"gap_slope_with_pressure_meV_per_GPa": null, "gap_slope_with_log_volume_eV": null, "least_direct_gap_slope_with_log_volume_eV": null, "log_moment_slope_with_log_volume": null, "hydrostatic_bulk_modulus_GPa": null}, "ground_state": {"method": "r²SCAN", "program": "dft", "energy_above_hull_meV_per_atom": 57, "band_gap_eV": 1.07, "magnetic_order": "antiferromagnetic"}, "notes_on_the_results": {"notes": ["Under pressure the cell's shape doesn't follow smoothly, so the numbers that follow may be far off, and don't count as results. With 2% less and more volume (steps of 0.02 in ln V), and the shape and atoms relaxed, in the same magnetic order, the pressure changes by +0.84 and −1.45 GPa, which is a bulk modulus of 57.2 GPa. Each 1% of volume changes a by 0.82%, b by 0.08% and c by 0.12%, and the angles too. The r²SCAN gap changes by +23 meV when squeezed and by −10 meV when stretched. Those make no single slope. The squeezed side alone gives a dE/d ln V of −1.14 eV and the stretched side −0.48, and neither counts as a result. The least direct gap changes by +29 meV when squeezed and by −14 meV when stretched. Those make no single slope. The squeezed side alone gives a dE/d ln V of −1.46 eV and the stretched side −0.71, and neither counts as a result. The integral of the spin density's size, which is 0.18 μB per atom, changes by +0.02% when squeezed and by +0.13% when stretched, so d ln m/d ln V is 0.03.", "The remaining notes are on the crystal's structure and ground state.", "Without a U, the gap in r²SCAN of a compound with moments on an open d shell can be several times too narrow."]}, "run_times": {"this_property": ["r²SCAN relaxation in a fixed cell, 11 runs (24 atoms, 120 k-points, spin-polarised): from 46 s (1 step) to 89 s (5 steps) on 16 vCPUs (AMD EPYC), summing to 12 min.", "r²SCAN single point with band energies, 3 runs (24 atoms, 120 k-points, spin-polarised): from 40 s (bands at 87 k-points) to 63 s (bands at 66 k-points) on 16 vCPUs (AMD EPYC), summing to 2.5 min.", "Together these used 3.9 vCPU-hours."]}}